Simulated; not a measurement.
{"formula": "Ca14Zn4Al12O35", "space_group": "F23", "property": "spin–orbit splittings at the band edges", "method": {"name": "r²SCAN with spin–orbit coupling", "program": "dft", "known_error": "In our tests on 11 semiconductors with no atom heavier than tellurium, r²SCAN's split-off energies were typically 5% under the measured ones (in Carrier and Wei, arXiv:cond-mat/0403409), while its gaps are usually too narrow, and its spin splittings have had only one test against measurement (Sakano et al., arXiv:1205.3005)."}, "notes": ["The bands, and so the gap, were made self-consistent with spin–orbit coupling, with no atom moved.", "The remaining notes are on the crystal's structure and ground state.", "The gap of an oxide of Zn, Cd, In or tetravalent Sn in r²SCAN is often half the real one."], "structure": {"cell": {"a": 14.854}, "sites": [["Ca", "16e", 0.1139, 0.1139, 0.1139], ["Ca", "16e", 0.887, 0.887, 0.887], ["Ca", "24f", 0.2824, 0, 0], ["Zn", "16e", 0.3278, 0.3278, 0.3278], ["Al", "4a", 0, 0, 0], ["Al", "4b", 0.5, 0.5, 0.5], ["Al", "16e", 0.6382, 0.6382, 0.6382], ["Al", "24g", 0.5064, 0.25, 0.25], ["O", "4c", 0.25, 0.25, 0.25], ["O", "16e", 0.5684, 0.5684, 0.5684], ["O", "24f", 0.1298, 0, 0], ["O", "48h", 0.0562, 0.1492, 0.2527], ["O", "48h", 0.0768, 0.2395, 0.6516]], "relaxed_in": "r²SCAN", "starting_structure": "a calculated one from the Materials Project"}, "values": {"r²SCAN_gap_without_the_coupling_eV": 0.29, "r²SCAN_gap_with_the_coupling_eV": 0.29, "valence_top_at": "W", "conduction_bottom_at": "L", "valence_spin_splitting_meV": 1, "conduction_spin_splitting_meV": 0, "conduction_spin_splitting_coefficient_α_eV_Å": "under 0.05"}, "ground_state": {"method": "r²SCAN", "program": "dft", "energy_above_hull_meV_per_atom": 64, "magnetic_order": "none"}, "notes_on_the_results": {"notes": ["Without the coupling, neither edge is a threefold level that lies clear of the other bands, so no split-off energy is given.", "Spins at the valence edge: the band's two branches lie within 1 meV of each other. The edge is a valley away from the k-points at which time reversal makes them meet, so it has no linear coefficient.", "Spins at the conduction edge: the band's two branches lie within 1 meV of each other. Near L they have no splitting that is linear in k, or one with a coefficient under 0.05 eV Å."]}, "run_times": {"this_property": ["r²SCAN+SOC single point with band energies (65 atoms, 3×3×3 k-mesh, with a search for the band edges over many further k-points): 6.6 min on 16 vCPUs (Intel Xeon)."]}}